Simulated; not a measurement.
{"what": "Decomposition of CH2CCHNCH2 in the gas", "formula": "C4H5N", "about": "The first step by which one uncharged molecule falls into two, in the gas, which competes with atomic layer deposition. Routes of several steps, chains of radicals, reactions between molecules and those on surfaces weren't searched, and any of them can be far faster. The molecule is a precursor, a co-reactant or a possible by-product of a cycle that deposits a conductor, and may never have been made. Formulas show which atoms are joined, and no multiple bonds.", "method": {"program": "The DFT code, in Gaussian basis sets, with all electrons and scalar relativity (X2C), but for the values that are marked as in plane waves.", "search": "The learned potential OrbMol-v2 searched each species' shapes, conformers and spins. It also ranked the breaking of every bond outside a ring, and the usual eliminations, in which an atom or group moves through a ring of up to six to another that then leaves. It sought the saddles of up to six with low products. DFT followed the loss of each ligand from a metal, and what the potential found likeliest of the rest. Retro-ene steps, those that break two bonds of a ring, and most within one alkyl group weren't searched.", "structures": "The lowest few forms of each low spin, and the saddles, were relaxed in PBE0-D3(BJ), which also gave the harmonic vibrations. That used x2c-TZVPPall on C and H, and the energies' basis on other atoms.", "energies": "Single points on those structures, each with a search for lower electronic states, in x2c-TZVPPall (quadruple zeta from K on) with added diffuse functions, and with no counterpoise correction. Open shells are unrestricted, and so is a singlet where that lowers it. Each species has the spin that is lowest in ωB97M-V, which is the main method, and a saddle has the molecule's. ωB97M(2) is a double hybrid, which can fail badly for a partly filled d shell.", "CCSD(T)": "On restricted Hartree–Fock orbitals, in x2c-TZVPPall, plus MP2's change on going to x2c-QZVPPall with added diffuse functions. Hf to Hg instead have cc-pwCVTZ-PP and cc-pwCVQZ-PP, with core potentials. The valence is correlated, with any shells just under it. It isn't extrapolated to a complete basis.", "plane_waves": "Four functionals that are used on metals' surfaces are shown for comparison, and enter no rate. They are PAW single points on the same structures and spins, with 10 Å or more between periodic images, and cutoffs centred on 510 or 570 eV. RPBE has no dispersion, and optB88-vdW is close kin to rev-vdW-DF2, so their agreement shows little.", "thermal_terms": "An ideal gas of rigid rotors with unscaled harmonic vibrations, in one conformer. The entropy of modes under about 100 cm⁻¹ is damped by Grimme's formula. All the methods share these terms, and the spin–orbit shift.", "charges_and_bond_orders": "Intrinsic charges come from the DFT code's own form of intrinsic atomic orbitals, and bond orders are Wiberg–Mayer indices in similar orbitals.", "rates": "A channel with a saddle has transition-state theory's rate, with no tunnelling. One without is a rough ceiling, as no path was calculated: the equilibrium constant, times the rate at which its products would rejoin at every collision of hard spheres 5 Å across. That ceiling and kT/h cap every channel. A barrier to rejoining, a change of spin or the need to line up can make the real rate lower by powers of ten. Each is then slowed to 100 Pa of N2 by Lindemann and Hinshelwood's formula, with strong collisions and harmonic states. They're forward rates alone, and an error of 10 kJ/mol changes one 8-fold at 300 °C. The shared entropies' error can be tenfold too, and isn't in the spread."}, "check_against_measurements": "On 36 measured main-group bond enthalpies (nearly all to H, halogens or alkyls, and none of them to Ga or In), ωB97M-V is off by a mean of 10 kJ/mol (3.1%), and passes the marks that were set beforehand. Those had too few cases like this molecule's fastest channel to check it. Against 5 measured rates of silanes' and aluminium alkyls' eliminations at high pressure, the rates were off by a mean factor of 18.1 in ωB97M-V, 19.8 in PBE0-D3(BJ) and 86.0 in r²SCAN-D4. As free-energy barriers, in ωB97M-V, 8 differences between them of over 0.2 eV (0.68 on average) were 29% off, and 100% had the right sign. So ωB97M-V missed our pass mark (tenfold, with differences under 50% off and 85% right in sign). No transition metal's rate was checked, nor the slowing at low pressure.", "searched": {"starts_of_the_molecule": 32, "channels_ranked_by_the_learned_potential": 7, "saddles_sought": 0, "saddles_that_it_found": 0}, "doubts": ["A molecule with a ring or a multiple bond often falls apart fastest by a shift of hydrogen, a retro-ene step or its ring's opening, which the total lacks."], "channels": [{"reaction": "CH2CCHNCH2 → CH2CCH + CH2N", "how": "a covalent bond breaks", "products_less_the_molecule": {"enthalpy_at_298_K_kJ_per_mol": {"ωB97M-V": 269.8, "PBE0-D3(BJ)": 270.8, "r²SCAN-D4": 247.1, "ωB97M(2)": 271.3, "CCSD(T)": 266.1}, "agreement": "They agree on its sign, and span 24 kJ/mol, or 9% of ωB97M-V's.", "the_same_in_plane_waves": {"rev-vdW-DF2": 277.5, "r²SCAN+rVV10": 249.1, "optB88-vdW": 267.8, "RPBE": 244.2}, "PBE0-D3(BJ)_entropy_at_298_K_and_1_bar_J_per_mol_K": 175}, "ceiling_on_the_forward_rate_at_300_°C": {"log10_per_s_in_100_Pa_of_N2": {"ωB97M-V": -6.3, "PBE0-D3(BJ)": -6.3, "r²SCAN-D4": -4.7, "ωB97M(2)": -6.4, "CCSD(T)": -6.0}, "in_ωB97M-V": {"at_high_pressure": {"log10_per_s": -5.4, "Arrhenius_energy_kJ_per_mol": 270, "log10_of_the_prefactor_per_s": 19.2}, "log10_of_the_share_of_10_Pa_of_this_reactant_that_this_step_alone_would_split_at_equilibrium": -5.7}}}, {"reaction": "CH2CCHNCH2 → CH2NCHCCH + H", "how": "a covalent bond breaks", "products_less_the_molecule": {"enthalpy_at_298_K_kJ_per_mol": {"ωB97M-V": 353.9, "PBE0-D3(BJ)": 342.4, "r²SCAN-D4": 334.4, "ωB97M(2)": 351.8, "CCSD(T)": 352.7}, "agreement": "They agree on its sign, and span 20 kJ/mol, or 6% of ωB97M-V's.", "the_same_in_plane_waves": {"rev-vdW-DF2": 352.9, "r²SCAN+rVV10": 334.2, "optB88-vdW": 348.7, "RPBE": 332.7}, "PBE0-D3(BJ)_entropy_at_298_K_and_1_bar_J_per_mol_K": 119}, "ceiling_on_the_forward_rate_at_300_°C": {"log10_per_s_in_100_Pa_of_N2": {"ωB97M-V": -15.3, "PBE0-D3(BJ)": -14.2, "r²SCAN-D4": -13.5, "ωB97M(2)": -15.1, "CCSD(T)": -15.2}, "in_ωB97M-V": {"at_high_pressure": {"log10_per_s": -15.3, "Arrhenius_energy_kJ_per_mol": 357, "log10_of_the_prefactor_per_s": 17.3}, "log10_of_the_share_of_10_Pa_of_this_reactant_that_this_step_alone_would_split_at_equilibrium": -10.9}}}], "these_channels_together": {"conditions": "10 Pa of the vapour in 100 Pa of N2. In ωB97M-V at 300 °C the fastest is CH2CCHNCH2 → CH2CCH + CH2N, which has only a ceiling. It's for single molecules, with no oligomer counted.", "fastest_of_them_at_300_°C": "the same in every method", "log10_of_the_ceiling_on_the_forward_rate_per_s": {"100 °C": {"ωB97M-V": -18.8, "PBE0-D3(BJ)": -18.9, "r²SCAN-D4": -15.9, "ωB97M(2)": -19.0, "CCSD(T)": -18.3}, "200 °C": {"ωB97M-V": -11.1, "PBE0-D3(BJ)": -11.2, "r²SCAN-D4": -9.0, "ωB97M(2)": -11.2, "CCSD(T)": -10.7}, "300 °C": {"ωB97M-V": -6.3, "PBE0-D3(BJ)": -6.3, "r²SCAN-D4": -4.7, "ωB97M(2)": -6.4, "CCSD(T)": -6.0}, "400 °C": {"ωB97M-V": -3.0, "PBE0-D3(BJ)": -3.1, "r²SCAN-D4": -1.8, "ωB97M(2)": -3.1, "CCSD(T)": -2.8}}, "spread_across_methods_in_powers_of_ten": {"100 °C": 3.1, "200 °C": 2.2, "300 °C": 1.7, "400 °C": 1.3}, "°C_at_which_the_ceiling_on_the_forward_rate_reaches_0.01_per_s": {"ωB97M-V": 445, "PBE0-D3(BJ)": 445, "r²SCAN-D4": 390, "ωB97M(2)": 445, "CCSD(T)": 435}, "°C_at_which_CH2CCHNCH2 → CH2CCH + CH2N_alone_would_split_1%_of_10_Pa_of_its_reactant_at_equilibrium": {"ωB97M-V": 540, "PBE0-D3(BJ)": 545, "r²SCAN-D4": 470, "ωB97M(2)": 545, "CCSD(T)": 530}}, "species": [{"species": "CH2CCHNCH2", "spin_in_ωB97M-V": "singlet", "in_PBE0-D3(BJ)": {"bond_lengths_Å": {"C–H": [1.08, 1.09, 1.1], "C–C": [1.29, 1.31], "C–N": [1.27, 1.39]}, "dipole_moment_D": 1.33, "highest_filled_level_eV": -7.16, "orbital_gap_eV": 6.0, "zero_point_energy_kJ_per_mol": 203.4, "entropy_at_298_K_J_per_mol_K": 303, "atoms_Å": "C 0.000 0.000 0.000; H -1.050 -0.275 0.023; H 0.389 0.565 0.841; C 0.757 -0.324 -0.999; C 1.531 -0.680 -1.995; H 2.059 -1.636 -1.942; N 1.701 0.123 -3.122; C 2.470 -0.307 -4.031; H 2.996 -1.267 -3.968; H 2.623 0.297 -4.921"}}, {"species": "CH2N", "spin_in_ωB97M-V": "doublet", "in_PBE0-D3(BJ)": {"bond_lengths_Å": {"C–H": [1.1], "C–N": [1.24]}, "atoms_Å": "C 0.000 0.000 0.000; H -0.014 0.587 0.927; H -0.360 -1.035 0.055; N 0.405 0.485 -1.063"}}, {"species": "CH2CCH", "spin_in_ωB97M-V": "doublet", "in_PBE0-D3(BJ)": {"bond_lengths_Å": {"C–H": [1.06, 1.08], "C–C": [1.22, 1.36]}, "atoms_Å": "C 0.000 0.000 0.000; H -0.911 0.414 0.360; C 1.045 -0.475 -0.413; C 2.213 -1.006 -0.875; H 3.077 -1.087 -0.229; H 2.295 -1.357 -1.895"}}, {"species": "CH2NCHCCH", "spin_in_ωB97M-V": "doublet", "in_PBE0-D3(BJ)": {"bond_lengths_Å": {"C–H": [1.06, 1.08, 1.09], "C–C": [1.21, 1.39], "C–N": [1.29, 1.34]}, "atoms_Å": "C 0.000 0.000 0.000; H 0.795 0.161 -0.688; C -0.893 -0.183 0.797; C -1.957 -0.394 1.666; H -2.958 -0.484 1.235; N -1.774 -0.484 2.991; C -2.810 -0.682 3.741; H -2.673 -0.757 4.814; H -3.823 -0.776 3.336"}}, {"species": "H", "spin_in_ωB97M-V": "doublet"}], "relaxed_again_in_plane_waves": {"method": "From the same search, relaxed in rev-vdW-DF2 with the spin held, and with vibrations by finite differences. Its entropy is harmonic, at 1 bar, with softer modes raised to 50 cm⁻¹.", "species": [{"species": "CH2CCHNCH2", "in_rev-vdW-DF2": {"spin": "singlet", "entropy_at_298_K_J_per_mol_K": 306, "wavenumbers_cm⁻¹_(imaginary_as_negative)": "117 170 330 420 534 577 735 846 874 970 976 980 1126 1188 1322 1416 1444 1616 1980 2899 2941 3026 3067 3094"}}]}, "run_times": ["search over shapes, conformers and spins, with the learned potential OrbMol-v2, 4 runs (4 to 10 atoms): 12 to 50 s each on 4 vCPUs (AMD EPYC, Intel Xeon).", "rev-vdW-DF2 relaxations and vibrations in plane waves, in the DFT code (10 atoms): 779 s on 8 vCPUs (AMD EPYC).", "single points in four functionals in plane waves, in the DFT code, 6 runs (1 to 10 atoms): 71 to 247 s each on 8 vCPUs (AMD EPYC).", "PBE0-D3(BJ) relaxations and vibrations, in the DFT code, 5 runs (1 to 10 atoms): 3 to 219 s each on 4 vCPUs (AMD EPYC, Intel Xeon).", "single points in four functionals, with PBE0's charges and bond orders, in the DFT code, 5 runs (1 to 10 atoms): 4 to 140 s each on 4 vCPUs (AMD EPYC, Intel Xeon).", "survey of the ways to fall apart, with the learned potential OrbMol-v2 (10 atoms): 33 s on 4 vCPUs (Intel Xeon).", "CCSD(T) in a triple-zeta basis, and MP2 in a quadruple-zeta one, in the DFT code, 2 runs (9 to 10 atoms): 36 to 157 s each on 8 vCPUs (AMD EPYC, Intel Xeon).", "CCSD(T) in a triple-zeta basis, and MP2 in a quadruple-zeta one, in the DFT code, 3 runs (1 to 6 atoms): 2 to 18 s each on 4 vCPUs (AMD EPYC)."]}